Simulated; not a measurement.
{"formula": "RhPtCu3", "space_group": "C2/m", "property": "Bader charges", "method": {"name": "r²SCAN, with Bader's analysis of the density", "program": "our DFT code", "known_error": "In our tests on over 100 crystals, our DFT code's and VASP's mean charges of an element differed by 0.01 e in the median, and by about 0.3 e at most, in perchlorates, where our DFT code's match a calculation with all the electrons."}, "notes": ["Sites are numbered by element in the order of the structure's list, and are given only where an element's atoms differ by 0.05 e or more.", "A Bader charge is not an oxidation state: in a salt it's usually smaller, and in an alloy it also counts how the atoms share the space.", "Our own script averages the atoms' charges, and gives any maximum of the density on a bond between two like atoms of a non-metal or metalloid to those atoms.", "Electrons between the atoms, as in an electride, count as an atom's unless the density has a maximum there.", "The values leave out spin–orbit coupling."], "caution": "The crystal's structure or ground state is in some doubt; see the notes after the results.", "values": {"mean_charges_e": {"Rh": -0.13, "Pt": -0.38, "Cu": 0.17}, "charges_of_unlike_sites_e": {"Cu1": 0.17, "Cu2": 0.21, "Cu3": 0.14}, "mean_basin_volumes_Å3": {"Rh": 14.6, "Pt": 16.2, "Cu": 11.2}}, "structure": {"cell": {"a": 13.583, "b": 2.681, "c": 7.307, "beta": 104.59}, "sites": [["Rh", "4i", 0.0963, 0, 0.0437], ["Pt", "4i", 0.3013, 0, 0.6569], ["Cu", "4i", 0.0971, 0, 0.5526], ["Cu", "4i", 0.3031, 0, 0.1476], ["Cu", "4i", 0.4984, 0, 0.2621]], "relaxed_in": "r²SCAN", "starting_structure": "a calculated one from the Alexandria database"}, "ground_state": {"method": "r²SCAN", "program": "our DFT code", "energy_above_hull_meV_per_atom": 76, "magnetic_order": "ferromagnetic", "kind_of_order_is_decided_in_this_method": false}, "notes_on_the_results": {"notes": ["The remaining notes are on the crystal's structure and ground state.", "The magnetic order is undecided, since the lowest states are too close to rank with confidence. DFT often gives a metal weak moments that the real one lacks, so this one's may not be real."]}, "run_times": {"this_property": ["Our DFT code, r²SCAN single point with Bader charges (10 atoms, 784 k-points, spin-polarised): 63 s on 16 vCPUs (AMD EPYC)."]}}